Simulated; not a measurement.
{"formula": "LaAu", "space_group": "Pnma", "property": "relaxed structure and ground state", "method": {"name": "revPBE", "program": "dft", "in_general": "The crystal is relaxed with density functional theory in a plane-wave PAW code, using revPBE, a GGA functional, with spin. DFT starts from a learned potential's guess (PET-MAD or PET-OMat) where that lies near the starting structure, and from the starting structure too where the guess goes far. A few collinear magnetic orders are tried wherever a moment survives, and the relaxation keeps the starting symmetry unless such an order lowers it. All this is at 0 K, for perfectly ordered crystals, without zero-point energy, spin–orbit coupling, a Hubbard U or long-range dispersion forces."}, "values": {"volume_Å3_per_atom": 28.58, "density_g_per_cm3": 9.76, "formation_energy_eV_per_atom": -0.835, "band_gap_eV": 0.0, "magnetic_order": "none"}, "structure": {"cell": {"a": 7.701, "b": 4.942, "c": 6.008}, "sites": [["La", "4c", 0.1863, 0.25, 0.1463], ["Au", "4c", 0.0404, 0.25, 0.6518]], "relaxed_in": "revPBE", "starting_structure": "a calculated one from the Materials Project", "before_relaxation": {"space_group": "Pnma", "cell": {"a": 7.651, "b": 4.894, "c": 5.885}, "sites": [["La", "4c", 0.1878, 0.25, 0.147], ["Au", "4c", 0.0399, 0.25, 0.6513]]}}, "notes_on_the_results": {"notes": ["Relaxed LaAu: space group Pnma, 8 atoms in the primitive cell, 28.58 Å³ per atom, 9.76 g/cm³", "Neighbours: La has 7 Au at 3.18 to 3.26 Å and 6 La (4 at 4.01 and 2 at 4.05 Å). Au has 2 Au at 3.13 Å and 7 La at 3.18 to 3.26 Å.", "Formation energy: −0.835 eV per atom, from double hcp La (space group P6_3/mmc) and fcc Au (space group Fm-3m).", "Magnetism: no moments. No lower state came from starting with parallel or opposed spins.", "Band gap (revPBE): none, so it is a metal. The density of states at the Fermi level, averaged over about 0.1 eV, is 0.83 per eV per atom."]}, "run_times": {"this_calculation": ["revPBE single point, 10 runs (8 atoms): from 10 s (210 k-points, light settings) to 42 s (144 k-points, spin-polarised, light settings) on 4 vCPUs, summing to 4.0 min.", "revPBE single point, 2 runs (16 atoms, 105 k-points, spin-polarised, light settings): 12 to 21 s each on 16 vCPUs.", "revPBE relaxation (8 atoms, 180 k-points, 7 steps): 46 s on 4 vCPUs (Intel Xeon).", "revPBE single point with band energies (8 atoms, 200 k-points, bands at 180 k-points): 43 s on 4 vCPUs (Intel Xeon).", "Together these used 31 vCPU-minutes."]}}